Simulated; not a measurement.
{"property": "binding energies and charge levels of a defect pair", "host": "anatase TiO₂", "formula": "TiO2", "space_group": "I4_1/amd", "defect": "Y on a site of Ti next to an interstitial H", "symbol": "Y_Ti–H_i", "method": "The defects' values and the gaps are calculated by DFT, and not measured. The main ones are the hybrid HSE06's, with r²SCAN's beside them where those were obtained. The program is the DFT code, a plane-wave PAW code, at 420 eV, with one mean-value k-point in each supercell. In every functional the cell is held at r²SCAN's lattice, and the host's sites and the distances between them are r²SCAN's. At each charge r²SCAN relaxed many starts in the small cell (sites, bonds made or broken, spins and random moves), and the best of those in the main cell. HSE06 then relaxed the best few at the charges that might be stable, with further starts where a carrier might settle on one atom. Charged cells have Kumagai and Oba's correction (Phys. Rev. B 89, 195205), by our own code, with the static permittivity. Band edges are the perfect crystal's in the same functional, a hybrid's from a coarse mesh plus r²SCAN's change to a fine one, and they aren't shifted to the measured gap. As a check of the size, r²SCAN's lowest structures were relaxed again in the large cell. There is no spin–orbit coupling, dispersion term or vibrational energy. Each run's spin is collinear and fixed. Open shells with no net spin were tried only on dangling bonds in a covalent crystal, or where some moments had turned over by themselves. Holes on separate anions were mostly tried only with parallel spins, so their net spin is undecided.", "known_error": "Against 60 measured levels of pairs, most of them in Si and none a deep one in an oxide, this method's HSE06 missed by 0.09 eV on average and by at most 0.42, so close levels or spins may be in the wrong order, and 14 of the 60 came out metastable or at or beyond a band's edge. Against 18 measured binding energies HSE06 missed by 0.21 eV on average and by at most 0.74, nearly always binding too strongly. Other functionals' values weren't checked against measurements. Levels in wide-gap oxides and nitrides are probably less sure, since they move with the share of exact exchange. The large cell moved about 95% of r²SCAN's levels and bindings by 0.09 eV or less, though it tends to move a layered host's further. Searching 61 defects again, with three times the random moves, found a lower state in HSE06 for 5 of them, by 0.2 to 0.5 eV, and at 7 of 183 stable charges.", "definitions": "The two parts are nearest neighbours of their kinds of site, and an interstitial lies beside its partner or on an atom beside it. A binding energy is the separate parts' energy less the pair's, so it's positive where they attract. At a fixed charge the parts share it in the cheapest way that their counted states allow, which may leave a hole (h⁺) or an electron (e⁻) to the crystal. At a given Fermi level each has its own stable charge, and electrons come and go at that level. A neutral defect is the lowest of its neutral state and its charged ones with their carriers given to the crystal, at the band's edge or self-trapped. Each charge has the lowest sites, shape and spin that were found for it, so a level may join states on unlike sites. Levels are thermodynamic. Stable charges, structures and unlabelled values are HSE06's. A level at or just beyond an edge is of a localised state, and may lie inside the real gap, above all where HSE06's is too narrow. Another functional's values are for the same charges, from its own valence band, and may lie outside its own gap. They're left out where no such state was obtained in it, or its lowest isn't counted. A state isn't counted if a carrier has over 30% of its weight spread on the far half of the atoms, so shallow, hydrogen-like levels are missing, and such a donor or acceptor shows as charged across the gap. Nor is one in which the host breaks down at an extreme charge, by joining its anions with more holes than the parts bring or by further atoms leaving their sites, though most that have a milder charge's shape do count, as do most pairs with v_O at +2. Such states weren't searched in full. A state's energy is its cell's less the perfect cell's, with its electrons exchanged at the valence band's top and no reservoir for its atoms. Its nearest atoms are in Å from its middle. An atom's moment is the spin in its share of the cell, which can be a neighbour's dangling bond's. A small v is a vacancy.", "notes_with_values_in_HSE06_unless_they_name_another_method": ["Some of these results are doubtful; see the notes after them."], "band_gap_eV": {"HSE06": 3.65, "r2SCAN": 2.53}, "binding_energies": {"at_fixed_charge": [{"reaction": "Y_Ti(0) + H_i(+1) → Y_Ti–H_i(+1)", "binding_eV": {"HSE06": 0.32, "r2SCAN": 0.31, "r2SCAN_in_the_large_cell": 0.32}}, {"reaction": "Y_Ti(-1) + H_i(+1) → Y_Ti–H_i(0)", "binding_eV": {"HSE06": 0.41, "r2SCAN": 0.39, "r2SCAN_in_the_large_cell": 0.41}}], "by_fermi_level_in_HSE06": [{"fermi_level": "the host's own trapped hole's", "reaction": "Y_Ti(+1) + H_i(+1) + e⁻ → Y_Ti–H_i(+1)", "doubt": "Undecided, since in HSE06 it would move by -0.3 eV with the rearranged states that aren't counted.", "binding_eV": {"HSE06": -0.03}}, {"fermi_level": "mid-gap", "reaction": "Y_Ti(-1) + H_i(+1) → Y_Ti–H_i(0)", "binding_eV": {"HSE06": 0.41}}, {"fermi_level": "the conduction band's bottom", "reaction": "Y_Ti(-1) + H_i(+1) → Y_Ti–H_i(0)", "binding_eV": {"HSE06": 0.41}}], "between_neutral_defects_in_HSE06": {"binding_eV": {"HSE06": 3.11}, "with_their_carriers_in_the_crystal": ["H_i(+1)"]}}, "stable_charges_in_HSE06": [1, 0], "charge_transition_levels": [{"transition": "(+1/0)", "above_valence_band_eV": {"HSE06": 0.86, "r2SCAN": 0.17, "r2SCAN_in_the_large_cell": 0.18}, "below_conduction_band_in_HSE06_eV": 2.79}], "parts_alone": {"Y_Ti": {"stable_charges_in_HSE06": [1, 0, -1], "charge_transition_levels": [{"transition": "(+1/0)", "above_valence_band_eV": {"HSE06": 0.85, "r2SCAN": 0.18, "r2SCAN_in_the_large_cell": 0.17}, "below_conduction_band_in_HSE06_eV": 2.79}, {"transition": "(0/-1)", "above_valence_band_eV": {"HSE06": 0.94, "r2SCAN": 0.26, "r2SCAN_in_the_large_cell": 0.27}, "below_conduction_band_in_HSE06_eV": 2.7}]}, "H_i": {"stable_charges_in_HSE06": [1], "charge_transition_levels": []}}, "states": [{"method": "HSE06", "charge": 1, "stable_for_fermi_levels_eV": [0.0, 0.86], "net_spin_μB": 1, "structure": "One H lies between the sites, with 1 O at 0.97 Å. One Y lies on a 6-fold site of Ti, with 6 O at 2.14 to 2.34 Å and 1 H at 2.76 Å. Those two atoms are 2.76 Å apart. Its largest moments, in μB, are 0.89 on O.", "energy_eV": {"HSE06": -1369.245}, "of_which_Kumagai_Oba_correction_eV": 0.107, "nearest_atoms": ["H 0.00 0.58 1.25", "Y 0.00 -0.58 -1.25", "O 0.00 -0.35 1.01", "O -1.93 1.31 1.57", "O 1.93 1.32 1.59", "O 0.01 -2.64 -1.84", "O 2.07 -0.62 -0.68", "O 0.01 1.48 -1.83", "O -2.07 -0.61 -0.69", "O 0.00 -0.58 -3.59", "Ti 2.13 -0.59 1.23", "Ti -2.14 -0.59 1.22", "O 0.00 3.14 0.70"], "next_state_found": {"method": "HSE06", "higher_by_eV": {"HSE06": 0.13}, "net_spin_μB": 1, "structure": "One H lies between the sites, with 1 O at 0.97 Å. One Y lies on a 6-fold site of Ti, with 6 O at 2.15 to 2.28 Å and 1 H at 2.77 Å. Those two atoms are 2.77 Å apart. Its largest moments, in μB, are 0.88 on O."}}, {"method": "HSE06", "charge": 0, "stable_for_fermi_levels_eV": [0.86, 3.65], "net_spin_μB": 0, "structure": "One H lies between the sites, with 1 O at 0.97 Å. One Y lies on a 6-fold site of Ti, with 6 O at 2.12 to 2.28 Å. Those two atoms are 2.76 Å apart.", "energy_eV": {"HSE06": -1368.389}, "of_which_Kumagai_Oba_correction_eV": 0, "nearest_atoms": ["H 0.00 0.58 1.25", "Y 0.00 -0.58 -1.25", "O 0.01 -0.35 1.01", "O -1.93 1.32 1.54", "O 1.94 1.32 1.55", "O 0.00 -2.62 -1.85", "O 0.01 1.47 -1.84", "O 2.08 -0.61 -0.70", "O -2.08 -0.60 -0.71", "O 0.00 -0.58 -3.48", "Ti 2.15 -0.59 1.20", "Ti -2.15 -0.59 1.20", "O 0.00 3.13 0.67"], "next_state_found": {"method": "HSE06", "higher_by_eV": {"HSE06": 0.46}, "net_spin_μB": 0, "structure": "One Y lies on a 6-fold site of Ti, with 6 O at 2.09 to 2.23 Å and 1 H at 2.59 Å. One H lies between the sites, with 1 O at 0.97 Å. Those two atoms are 2.59 Å apart."}}], "search": {"charges_tried": [-2, -1, 0, 1, 2], "r2SCAN_relaxations_in_the_small_cell": 276, "r2SCAN_relaxations_in_the_main_cell": 21, "HSE06_relaxations": 17}, "host_crystal": {"lattice": "relaxed in r²SCAN", "primitive_cell_Å": ["-3.7778 0.0000 0.0000", "0.0000 -3.7778 0.0000", "1.8889 1.8889 4.7916"], "atoms_Å": ["Ti 0.0000 -0.9445 1.1979", "Ti -1.8889 -0.9445 3.5937", "O 0.0000 -2.8334 0.7885", "O -1.8889 0.9445 4.0031", "O 0.0000 -0.9445 3.1843", "O -1.8889 -0.9445 1.6073"], "static_permittivity_in_r2SCAN_xx_yy_zz": [57.0, 57.0, 27.0], "supercells": {"small": {"atoms": 72, "nearest_image_Å": 9.6}, "main": {"atoms": 162, "nearest_image_Å": 12.8, "matrix": [[2, -1, 2], [1, -2, -2], [4, 1, 1]], "k_point": [0.23, -0.23, -0.208]}, "large": {"atoms": 324, "nearest_image_Å": 16.5}}}, "notes_on_the_results": {"notes_with_values_in_HSE06_unless_they_name_another_method": ["Y_Ti–H_i(+2) has a state in which atoms of the host have joined or left their sites to take the further holes, which isn't counted. It would lie under the less positive charges for a Fermi level below 1.03 eV.", "Y_Ti(+1) has a state in which atoms of the host have joined or left their sites to take the further holes, which isn't counted. It would lie under the less positive charges for a Fermi level below 1.15 eV. The state that is given lies 0.50 eV above it.", "Y_Ti(+2) has a state in which atoms of the host have joined or left their sites to take the further holes, which isn't counted. It would lie under the less positive charges for a Fermi level below 1.11 eV.", "In HSE06 the host traps a hole by itself, 0.51 eV from the band's edge, so a further one that a defect holds no more than 0.05 eV deeper isn't counted."]}, "run_times": ["search of many r²SCAN relaxations, four at a time, in the small cell, 8 runs (72 to 73 atoms): 438 to 1,376 s each on 16 vCPUs (AMD EPYC).", "r²SCAN relaxation, in the main cell, 22 runs: 55 to 336 s each on 8 vCPUs (AMD EPYC, Intel Xeon).", "HSE06 band edges, in the primitive cell (6 atoms): 9 s on 32 vCPUs (AMD EPYC).", "r²SCAN band edges, in the primitive cell, 2 runs (6 atoms): 6 to 23 s each on 32 vCPUs (AMD EPYC).", "HSE06 relaxation, in the main cell, 18 runs: 6 to 32 s each on one H100.", "r²SCAN relaxation, in the large cell, 4 runs: 5 to 15 s each on one H100."]}